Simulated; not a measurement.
{"formula": "Ca2RuGa6", "space_group": "P-3m1", "property": "plasma frequency and Fermi velocity", "method": {"name": "r²SCAN", "program": "The DFT code and BoltzTraP2 26.3.1", "known_error": "In our tests on 28 metals, its plasma frequencies missed the measured ones by 13% in the median and were mostly too high, most of all in the magnets Fe and FeSn, at 1.7 and 2.6 times the measured."}, "notes": ["BoltzTraP2 interpolated the bands from 394 irreducible k-points. The sums over the Fermi surface are at 300 K, without spin–orbit coupling. The plasma frequency is Drude's, unscreened. All electrons are taken to have one mean free path λ, which isn't calculated. Correlations that make electrons heavier are left out."], "values": {"plasma_frequency_eV": 3.8, "rms_fermi_velocity_1e5_m_per_s": 6.0, "resistivity_times_mean_free_path_1e-16_ohm_m2": 21.4, "lowest_plasma_frequency_eV": 3.69, "highest_plasma_frequency_eV": 4.03, "resistivity_times_mean_free_path_along_best_axis_1e-16_ohm_m2": 18.4, "resistivity_times_mean_free_path_along_worst_axis_1e-16_ohm_m2": 23.4}, "structure": {"cell": {"a": 5.762, "c": 5.834}, "sites": [["Ca", "2d", "1/3", "2/3", 0.1445], ["Ru", "1a", 0, 0, 0], ["Ga", "6i", 0.1711, 0.8289, 0.6753]], "relaxed_in": "r²SCAN", "starting_structure": "a calculated one from the Alexandria database"}, "ground_state": {"method": "r²SCAN", "program": "dft", "energy_above_hull_meV_per_atom": 105, "magnetic_order": "none"}, "notes_on_the_results": {"notes": ["The plasma frequency is 3.69 eV in the ab plane and 4.03 along c, with a root mean square of 3.80. On their own k-mesh, these sums have 0.29 states per eV and atom at the Fermi level.", "The resistivity times λ is 23.4 × 10⁻¹⁶ Ω m² in the ab plane and 18.4 along c, with a harmonic mean of 21.4."]}, "run_times": {"this_property": ["r²SCAN single point with band energies (9 atoms, 336 k-points, bands at 62 k-points): 31 s on 4 vCPUs (Intel Xeon).", "r²SCAN single point with band energies, 4 runs (9 atoms, 336 k-points): from 9 s (bands at 165 k-points) to 25 s (bands at 320 k-points) on 16 vCPUs, summing to 58 s.", "BoltzTraP2, band interpolation and Boltzmann transport, 3 runs (9 atoms, 5 bands): from 5 s (62 irreducible k-points) to 5 s (394 irreducible k-points) on 4 vCPUs (AMD EPYC), summing to 15 s.", "Together these used 19 vCPU-minutes."]}}